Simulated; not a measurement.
{"formula": "Ho2Sb5", "space_group": "P2_1/m", "property": "relaxed structure and formation energy", "method": {"name": "r²SCAN+rVV10", "program": "our DFT code"}, "notes": ["A learned potential took the relaxation's first steps, and DFT finished it. No distortion of lower symmetry was looked for, except any that an order of spins or orbitals brings, so the crystal may be unstable against one.", "The values with spin–orbit coupling rest on a further run, with no atom moved. All the others leave it out. The coupling's change in the states at the Fermi level is from a coarse mesh of k-points, which in our tests left it up to 0.06 per eV per atom off.", "The hull is built from a list of measured and predicted phases of these elements, in the same method. Most of those were relaxed by a learned potential and then loosely by DFT, which in a few left the potential's cell as it was.", "The states at the Fermi level are averaged over about 0.1 eV.", "A label such as Ho1 counts that element's sites, in the structure's order.", "Our list of phases has no other structure of this formula, so none was compared.", "Ho is calculated as trivalent, with its 4f electrons held in the core, so their moment and levels are left out. Its PAW file is pslibrary's, regenerated with an added f projector that was set by agreement with VASP.", "Holding 4f in the core leaves false steps in formation energy from one lanthanide to the next. The energy above the hull mostly cancels these steps. A frozen 4f shell overstates the lanthanides' contraction.", "Its values with spin–orbit coupling are our DFT code's without it, plus the changes that VASP finds in r²SCAN, since our DFT code can't add it with our PAW files that hold 4f electrons in the core."], "values": {"formation_energy_eV_per_atom": -0.765, "energy_above_hull_meV_per_atom": 19, "band_gap_eV": 0.0, "states_at_fermi_level_per_eV_per_atom": 0.24, "unenhanced_sommerfeld_coefficient_mJ_per_K2_per_mol_of_atoms": 0.56, "density_g_per_cm3": 8.03, "volume_Å3_per_atom": 27.75, "magnetic_order_without_4f_moments": "none", "formation_energy_with_spin_orbit_eV_per_atom": -0.764, "band_gap_with_spin_orbit_eV": 0.0, "states_at_fermi_level_with_spin_orbit_per_eV_per_atom": 0.25, "dimensions_of_bonding": 3, "is_polar": false, "nearest_neighbours_Å": {"Sb–Sb": 2.83, "Ho–Sb": 3.08}, "neighbours": {"Ho1": "9 Sb at 3.15 to 3.37 Å [1 more Sb at 3.83 Å]", "Ho2, Ho3 and Ho4": "9 Sb at 3.08 to 3.33 Å", "Sb1": "6 Sb (3 at 2.83 to 2.94 and 3 at 3.42 to 3.46 Å)", "Sb2 and Sb4": "4 Sb at 2.94 to 3.15 Å and 4 Ho at 3.16 to 3.27 Å", "Sb3": "3 Sb (2 at 2.90 and 1 at 3.42 Å, the nearest two 92° apart) and 3 Ho (1 at 3.25 and 2 at 3.33 Å)", "Sb5": "6 Ho (2 at 3.09, 2 at 3.13 and 2 at 3.15 Å) [trigonal prism]", "Sb6": "4 Sb (2 at 2.94 and 2 at 3.04 Å) and 4 Ho (1 at 3.14, 2 at 3.22 and 1 at 3.29 Å)", "Sb7": "4 Sb (2 at 2.90 and 2 at 3.15 Å) and 4 Ho (1 at 3.08, 2 at 3.24 and 1 at 3.27 Å)", "Sb8": "3 Sb (1 at 2.83 and 2 at 2.99 Å) and 3 Ho (2 at 3.16 and 1 at 3.37 Å)", "Sb9": "2 Sb at 3.12 Å and 5 Ho (2 at 3.15, 2 at 3.20 and 1 at 3.32 Å)", "Sb10": "4 Sb (2 at 2.94 and 2 at 3.15 Å) and 3 Ho (1 at 3.27 and 2 at 3.33 Å)"}, "shortest_distances_of_other_pairs_Å": {"Ho–Ho": 3.96}, "lowest_mixture_of_other_formulas": [{"formula": "HoSb", "space_group": "Fm-3m", "share_of_atoms": 0.571, "formation_energy_eV_per_atom": -1.372, "structure_is_from": "the Materials Project"}, {"formula": "Sb", "share_of_atoms": 0.429}], "energy_above_that_mixture_meV_per_atom": 19}, "measured": ["Measured at an unlisted temperature: a = 13.018 Å, b = 4.149 Å, c = 14.511 Å and β = 102.14° (Schmidt et al., Journal of Solid State Chemistry 173, 259, 2003; COD 1534630). The relaxed volume is 1.4% larger. In the measured cell, the relaxed fractional coordinates put every atom within 0.08 Å of its measured place.", "Measured: volume 27.37 Å³/atom (diffraction)."], "structure": {"cell": {"a": 13.053, "b": 4.177, "c": 14.587, "beta": 102.34}, "sites": [["Ho", "2e", 0.0473, 0.25, 0.3622], ["Ho", "2e", 0.3312, 0.25, 0.5777], ["Ho", "2e", 0.3386, 0.25, 0.8548], ["Ho", "2e", 0.6079, 0.25, 0.7711], ["Sb", "2e", 0.0289, 0.25, 0.0968], ["Sb", "2e", 0.1389, 0.25, 0.6771], ["Sb", "2e", 0.2789, 0.25, 0.0598], ["Sb", "2e", 0.2859, 0.25, 0.3481], ["Sb", "2e", 0.5747, 0.25, 0.2655], ["Sb", "2e", 0.5754, 0.25, 0.5517], ["Sb", "2e", 0.5803, 0.25, 0.9753], ["Sb", "2e", 0.8468, 0.25, 0.1736], ["Sb", "2e", 0.857, 0.25, 0.4813], ["Sb", "2e", 0.8604, 0.25, 0.7788]], "relaxed_in": "r²SCAN+rVV10", "before_relaxation": {"source": "a measured one from the Crystallography Open Database", "space_group": "P2_1/m", "cell": {"a": 13.018, "b": 4.149, "c": 14.511, "beta": 102.14}, "sites": [["Ho", "2e", 0.0466, 0.25, 0.3623], ["Ho", "2e", 0.3319, 0.25, 0.578], ["Ho", "2e", 0.3391, 0.25, 0.8551], ["Ho", "2e", 0.6088, 0.25, 0.7711], ["Sb", "2e", 0.0289, 0.25, 0.0917], ["Sb", "2e", 0.1397, 0.25, 0.6788], ["Sb", "2e", 0.277, 0.25, 0.0607], ["Sb", "2e", 0.284, 0.25, 0.3473], ["Sb", "2e", 0.5739, 0.25, 0.2655], ["Sb", "2e", 0.5748, 0.25, 0.5516], ["Sb", "2e", 0.581, 0.25, 0.9755], ["Sb", "2e", 0.8475, 0.25, 0.1706], ["Sb", "2e", 0.856, 0.25, 0.4814], ["Sb", "2e", 0.8605, 0.25, 0.7791]]}}, "notes_on_the_results": {"notes": ["The formation energy is relative to hcp Ho (taken without spin, though weak 5d moments would lower that metal by about 20 meV per atom in r²SCAN with 4f frozen) and rhombohedral Sb.", "The relaxed crystal is itself among the listed phases, one from the Materials Project, and the Materials Project or the COD lists a sample in its space group.", "No moments survive from a start with parallel spins."], "on_the_method": {"known_error": "On compounds with a large volume per atom in our tests, it missed measured formation enthalpies by 0.06 eV per atom and volumes by 1.7% on average. Its competing phases and elements may have used any of our builds. Put on one zero, their energies agreed within 0.13 meV per atom in nine of ten, but about one magnetic run in fifty ended in another state."}}, "run_times": {"relaxation_and_ground_state": ["The learned potential PET-OMat, first guess at the structure, which DFT may not use (28 atoms): 12 s on 4 vCPUs (AMD EPYC).", "Our DFT code, r²SCAN+rVV10 single point, 4 runs (28 atoms): from 12 s (16 k-points, spin-polarised) to 27 s (120 k-points) on 16 vCPUs (AMD EPYC), summing to 71 s.", "Our DFT code, r²SCAN+rVV10 relaxation (28 atoms, 56 k-points, 7 steps): 29 s on 16 vCPUs (AMD EPYC).", "Our DFT code, r²SCAN+rVV10 single point with band energies (28 atoms, 60 k-points, bands at 116 k-points): 67 s on 16 vCPUs (AMD EPYC)."]}}